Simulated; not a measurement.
{"formula": "Sr6InCr(BO3)6", "space_group": "R-3", "property": "lattice thermal conductivity", "of": {"temperature_K": 600}, "method": {"name": "the phonons' Boltzmann equation with three-phonon, four-phonon and isotope scattering but none by spins, and wave-like tunnelling between branches, on forces from r²SCAN+U", "program": "The DFT code, phono3py 4.13 and FourPhonon 1.3, with our own scripts for the force constants", "known_error": "In our test of r²SCAN near 300 K on 7 crystals with such strongly damped phonons, it was typically a factor of 1.4 from the measured value, and mostly too low. None of those was a metal or a magnet, or held hydrogen."}, "notes": ["The crystal is taken as perfectly ordered, and any mixing of its elements on one kind of site, as in a solid solution, would usually lower the conductivity, and greatly if their masses differ widely.", "The conductivity is a mean over directions, for the perfect lattice as it is at 0 K, whether or not that survives to this temperature.", "The force constants were fitted to the forces in 48 randomly displaced supercells, with Born charges found by perturbation theory with PBEsol+U, on the crystal as relaxed in that, with a U of 2.8 eV on Cr.", "The forces are those of the ferromagnetic state that was calculated, at 0 K. Heat that the spins carry is left out, and so is their scattering of phonons. That scattering would lower the lattice's part, above all where the spins are disordered. In our test at 300 K, MnF₂, MnO and MnTe, and NiO and Fe₂O₃ with a U, came out at 0.7 to 1.4 times their measured conductivities, but Cr₂O₃ at 3.4 times.", "The strongest bonds set the cubic forces' share, which says little of a loosely held atom.", "The carriers' medians are weighted by the heat that each mode carries, and that of the free path needn't be the product of the other two. These medians follow whichever modes still carry the heat, so more scattering can raise them.", "Branches are counted from the lowest at each wavevector.", "The phonons' mesh has 135 wavevectors, and a listed mode's share of the heat is that of all its equivalent wavevectors together. The modes nearest Γ also stand for the longer waves that the mesh misses, so their shares, and those of the lowest frequencies, depend on the mesh.", "Tunnelling between branches is in the conductivity, and is left out of the shares of the heat and of the medians.", "The grains' walls are taken to scatter every phonon. The values by axis within one grain have the bulk crystal's tunnelling.", "An element's sites are numbered in the order in which the structure lists them.", "The heat capacity and the diffusivity too are the vibrations' alone.", "Wavevectors q are in the reciprocal axes of the conventional cell.", "The remaining notes are on the crystal's structure and ground state.", "In our tests on oxides, the gap in r²SCAN with a U missed measured ones by 0.5 eV on average, and was about as often too wide as too narrow.", "r²SCAN+U can choose the wrong magnetic order, or give one to a crystal that really has none."], "caution": "Some of these results are doubtful; see the notes after them.", "structure": {"cell": {"a": 12.094, "c": 9.091}, "sites": [["Sr", "18f", 0.0408, 0.472, 0.3052], ["In", "3a", 0, 0, 0], ["Cr", "3b", 0, 0, 0.5], ["B", "18f", 0.0563, 0.1894, 0.2378], ["O", "18f", 0.0092, 0.2639, 0.1877], ["O", "18f", 0.0286, 0.8737, 0.1463], ["O", "18f", 0.0454, 0.1576, 0.3855]], "relaxed_in": "r²SCAN+U (U = 1 eV on Cr)", "starting_structure": "a calculated one from the Materials Cloud three-dimensional crystals database, as copied in the data set Massive Atomic Diversity"}, "values": {"conductivity_W_per_m_K": 1.6, "conductivity_by_axis_W_per_m_K": {"a": 1.5, "b": 1.5, "c": 1.8}, "isotopically_pure_conductivity_W_per_m_K": 1.6, "conductivity_in_100_nm_grains_W_per_m_K": 1.4, "conductivity_by_axis_within_one_100_nm_grain_W_per_m_K": {"a": 1.3, "b": 1.3, "c": 1.6}, "frequency_below_which_heat_is_carried_in_100_nm_grains_cm-1": {"50%": 58, "90%": 165}, "percent_of_heat_by_the_lowest_three_branches_in_100_nm_grains": 79, "lattice_thermal_diffusivity_mm2_per_s": 0.53, "isochoric_heat_capacity_MJ_per_m3_K": 2.98, "heat_carriers": {"median_free_path_nm": 11, "median_speed_km_per_s": 3.1, "median_lifetime_ps": 3.0, "percent_of_heat_capacity_that_carries_half_the_heat": 0.43}, "frequency_below_which_heat_is_carried_cm-1": {"50%": 56, "90%": 149}, "percent_of_heat_by_frequency_cm-1": {"0 to 50": 38, "50 to 100": 46, "100 to 150": 6, "150 to 200": 3, "200 to 250": 2, "250 to 300": 2, "over 300": 4}, "percent_of_heat_by_branch": {"1": 29, "2": 30, "3": 23, "4": 1, "5": 1, "6": 0, "7 to 96": 16}, "modes_that_carry_the_most_heat": [{"branch": 3, "at": "q = (1/3, 0, 0)", "equivalent_wavevectors": 6, "frequency_cm-1": 59, "speed_km_per_s": 5.2, "lifetime_ps": 3.0, "percent_of_heat": 7.4}, {"branch": 3, "at": "q = (0, 0, 1/5)", "equivalent_wavevectors": 2, "frequency_cm-1": 50, "speed_km_per_s": 6.5, "lifetime_ps": 7.8, "percent_of_heat": 6.8}, {"branch": 2, "at": "q = (1/3, 0, 0)", "equivalent_wavevectors": 6, "frequency_cm-1": 38, "speed_km_per_s": 3.5, "lifetime_ps": 5.9, "percent_of_heat": 6.5}, {"branch": 1, "at": "q = (1/3, 0, 0)", "equivalent_wavevectors": 6, "frequency_cm-1": 31, "speed_km_per_s": 3.0, "lifetime_ps": 7.7, "percent_of_heat": 6.4}, {"branch": 1, "at": "q = (0, 1/3, 1/5)", "equivalent_wavevectors": 6, "frequency_cm-1": 42, "speed_km_per_s": 3.2, "lifetime_ps": 7.0, "percent_of_heat": 5.2}, {"branch": 2, "at": "q = (0, 1/3, 1/5)", "equivalent_wavevectors": 6, "frequency_cm-1": 44, "speed_km_per_s": 3.1, "lifetime_ps": 7.1, "percent_of_heat": 5.1}, {"branch": 2, "at": "q = (1/3, 0, 1/5)", "equivalent_wavevectors": 6, "frequency_cm-1": 44, "speed_km_per_s": 3.2, "lifetime_ps": 6.4, "percent_of_heat": 4.7}, {"branch": 3, "at": "q = (1/3, 0, 1/5)", "equivalent_wavevectors": 6, "frequency_cm-1": 75, "speed_km_per_s": 5.0, "lifetime_ps": 2.0, "percent_of_heat": 3.6}], "heat_capacity_weighted_anharmonic_linewidth_percent_of_frequency": 4.6, "cubic_forces_at_classical_thermal_displacements_percent_of_harmonic": 19, "four_phonon_percent_of_heat_carrying_phonons_scattering": 13, "tunnelling_percent_of_conductivity": 33}, "ground_state": {"method": "r²SCAN+U", "program": "dft", "energy_above_hull_meV_per_atom": 0, "magnetic_order": "ferromagnetic", "kind_of_order_is_decided_in_this_method": false}, "notes_on_the_results": {"notes": ["The conductivity would be 12% higher without four-phonon scattering, and unchanged in the relaxation-time approximation.", "Our own correction for the longest sound waves, which phono3py's mesh samples poorly, gives 14% of the conductivity.", "Tunnelling isn't calculated again for the mean values without four-phonon scattering, with one isotope of each element and in grains, but is held at 0.52 W/(m K).", "By the fitted force constants, the lowest optical mode at Γ is 101 cm⁻¹, moving the atoms mostly perpendicular to c, with 95% of its kinetic energy on Sr; and the lowest mode of the waves that double the cell, at q = (1/2, 0, 1/2), is 67 cm⁻¹, with 68% of its kinetic energy on Sr and 21% on O (11% on O3).", "At 600 K its phonons are strongly damped. Heat then also shifts their frequencies, which is left out, and can change the value by a third or more.", "A separate calculation of its harmonic spectrum, by frozen waves, found no imaginary mode at its own wavevectors.", "The remaining notes are on the crystal's structure and ground state.", "The magnetic order is undecided, since the lowest states are too close to rank with confidence. The spins lie 7.6 Å or more apart and hardly couple, so they would be paramagnetic at all but the lowest temperatures.", "The gap depends on the order: in r²SCAN+U and on the same k-points, another state, with opposed spins and no net moment, has a gap that is 0.09 eV wider."]}, "run_times": {"this_property": ["Drawing of randomly displaced supercells: 3 s on 4 vCPUs (AMD EPYC).", "r²SCAN+U single point, 52 runs (spin-polarised): from 15 s (96 atoms, 2 k-points) to 3.8 min (160 atoms, 2×2×2 k-mesh) on 16 vCPUs, summing to 35 min.", "PBEsol+U single point (32 atoms, 3×3×3 k-mesh, spin-polarised): 14 s on 4 vCPUs (AMD EPYC).", "PBEsol+U single point (32 atoms, 100 k-points, spin-polarised): 16 s on 16 vCPUs (AMD EPYC).", "PBEsol+U relaxation (32 atoms, 3×3×3 k-mesh, spin-polarised, 6 steps): 12 s on 16 vCPUs (AMD EPYC).", "PBEsol+U single point with band energies, 2 runs (32 atoms, 100 k-points, spin-polarised): 26 s (bands at 60 k-points) and 27 s (bands at 51 k-points) on 16 vCPUs (AMD EPYC).", "PBEsol+U DFPT permittivity and Born charges with their ground state (32 atoms, 3×3×3 k-mesh, 4×4×4 k-mesh for the field's response in a reduced basis, spin-polarised): 3.6 min on 16 vCPUs (AMD EPYC).", "phono3py and FourPhonon, phonon Boltzmann transport with three-phonon scattering and randomly sampled four-phonon processes, after a fit of force constants to given forces (32 atoms, 135 three-phonon q-points): 6.2 min on 16 vCPUs (AMD EPYC).", "Together these used 12 vCPU-hours."]}}